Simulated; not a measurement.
{"property": "core-level binding energies and their shifts (XPS)", "surface": "bare TiN(100)", "species": "CH3F (fluoromethane), adsorbed whole. Its F is bonded to 1 Ti of the surface.", "structure_from": "r²SCAN+rVV10 in our DFT code relaxed it, after a search with a learned potential. It's the lowest structure found in which the adsorbate stays whole, and its reactions, which may lead lower, weren't searched for. In that functional it lies at -0.50 eV from the clean slab and the free adsorbate.", "series": ["Core levels after adsorption of the fluoromethanes on bare TiN(100), changing the number of F", "Core levels after adsorption of compounds of C on bare TiN(100), changing the ligands", "Core levels after adsorption of CH3F on the metals, nitrides and oxides that meet in selective deposition, changing the surface"], "slab": "The slab was cut from the bulk crystal, with 4 atomic layers. The lowest 2 are held at the bulk's places. Here its cell has 52 Ti, 52 N, C, 3 H and F in all, on 1.16 nm², which makes 0.86 of the added species per nm².", "definition": "A binding energy is the energy that takes one electron out of that atom's core shell, with the other electrons relaxed and the nuclei held, as in the main line of an X-ray photoelectron spectrum (XPS). It counts from the Fermi level. For a shift from a gas, the clean face's work function is added. A shift is this line less the other, so that a positive one is a higher binding energy. Its initial-state part is the change in the depth of the shell's Kohn–Sham level without a hole, and its final-state part is the rest, which is negative where the hole is better screened. Satellites, multiplets and vibrations are left out.", "method": "Plane-wave PAW DFT in VASP 6.6.1, in r²SCAN, RPBE and PBEsol, all on that one structure, with a cutoff of 450 eV, real-space projectors, Gaussian smearing of 0.15 eV, a Γ-centred 3×3 mesh, and the Coulomb kernel cut off across the vacuum. The PAW files are Ti_sv, N_GW, C, H and F. Each energy is the difference of two self-consistent total energies, with and without the hole (ΔSCF). The hole is spherical and has no spin, and the rest of the core is frozen. The runs have no spin. The electron goes to the Fermi level. Our own classical correction, for a charge and its mirror image with the calculated dipole, takes out the repulsion of the hole's periodic images. Charges are Bader's, from critic2, and count the hole's own. They're only a rough guide to a shift, since a hole makes its atom's basin swell, and the border between two atoms of one element moves easily. So a species' gain of Bader electrons overstates what the hole draws from the slab, most of all where its atom is bonded to the surface. A bond here is a distance within about 0.4 Å of the sum of two covalent radii.", "scale": "The calculation gives only differences, so each functional is made to match one measured line of each element, which no shift depends on: F 1s at 694.31 eV in HF gas (as given by Beach, 1985); C 1s at 290.84 eV in CH4 gas (as given by Wang and Chong, 2025); Ti 2p3/2 at 453.8 eV from the Fermi level in titanium (as given by the X-Ray Data Booklet); N 1s at 405.52 eV in NH3 gas (as given by Jana and Herbert, 2023).", "known_errors": "Our lab check was on faces of metals, clean and with atoms or small molecules. r²SCAN missed 19 measured shifts of the substrate's own top atoms by 0.07 eV on average, or 20% of their mean size (RPBE by 0.06 eV and PBEsol by 0.06 eV), and by 0.1 at most, and had the right sign in 15 of the 15 of 0.2 eV or more. It missed 34 binding energies by 0.20 eV on average, or 0.05% (RPBE by 0.26 eV and PBEsol by 0.27 eV), and by 0.7 at most. In a change of those from one species or surface to another it missed by 0.29 eV, or 23% of the changes' mean size. That met our own marks. It had no case like this one, with such a species on this sort of substrate, so these values' errors may be larger. The scale of Ti is set in a metallic crystal, and carries over to other materials less well. On such scales r²SCAN's binding energies of gases were off from measurements by -0.1 to +0.1 eV for Sn, -1.2 to -0.3 eV for Ti, -1.1 to -0.3 eV for Cr, +0.3 to +0.4 eV for Fe and +0.2 to +0.9 eV for Co (at most 0.3%), and no other element was tested. A distance between such a line and another element's has that error too, and shifts between like compounds should be surer. On the molecules by which we chose the PAW files, r²SCAN's shifts differed on average from those of all-electron PySCF, whose whole core relaxes, by 0.03 eV for F (3%; 8 molecules; 0.01 eV in the final-state part alone), 0.05 eV for C (1%; 10 molecules; 0.03 eV in the final-state part alone), 0.09 eV for Ti (3%; 3 molecules; 0.10 eV in the final-state part alone) and 0.04 eV for N (1%; 8 molecules; 0.02 eV in the final-state part alone). In tests on Al, Cu or Ru, a line moved by 0.02 eV on average and 0.07 at most with the holes twice as far apart, at the same coverage (6 holes, in PBEsol); by 0.01 eV on average and 0.02 at most with a finer k-mesh (6 holes, in PBEsol); by 0.04 eV on average and 0.14 at most with a cutoff of 600 eV and exact projectors (6 holes, in r²SCAN). At the top of a tall species the holes' distance moved one by 0.11 eV. No thicker slab of a metal was tested. No shift of a surface species from a free molecule was checked against measurements, and such a one also has the error of the face's vacuum level. The lines are for this coverage, and include the field of the species in the other cells. In three PBEsol tests outside metals, a quarter of the coverage moved a line by 0.14 to 0.37 eV, or 14 to 27% of the species' change to the vacuum level. A line also depends on its structure: bonds 0.02 Å shorter moved one molecule's Hf 4f by 0.22 eV.", "substrate": {"about": "Its own lines are of a hole in a supercell of 128 atoms of the bulk crystal, at the slab's calculated lattice. The scales' crystals have lattices of their own, so even a pure metal's line can differ a little from the one that sets its scale.", "binding_energy_eV": {"Ti 2p3/2": {"r²SCAN": 454.73, "RPBE": 454.75, "PBEsol": 454.76}, "N 1s": {"r²SCAN": 397.22, "RPBE": 397.22, "PBEsol": 397.43}}, "clean_face's_work_function_eV": {"r²SCAN": 2.71, "RPBE": 2.63, "PBEsol": 2.91}, "work_function_with_the_species_in_r²SCAN_eV": 2.26}, "lines": [{"line": "F 1s", "atom": "F1", "which_is": "F in CH3F, bonded to C, and to Ti of the surface", "atoms_like_it_with_itself": 1, "bond_lengths_ang": {"C": [1.41], "surface Ti": [2.33]}, "height_over_the_clean_face's_outermost_heavy_atom_ang": 2.2, "binding_energy_eV": {"r²SCAN": 688.06, "RPBE": 687.79, "PBEsol": 687.83}, "shifts": [{"from": "free CH3F's F bonded to C", "eV": {"r²SCAN": -2.08, "RPBE": -2.42, "PBEsol": -2.23}, "initial-state_part_in_r²SCAN_eV": 1.27, "final-state_part_in_r²SCAN_eV": -3.35}], "in_r²SCAN": {"bader_charge_without_and_with_the_hole_e": [-0.69, -0.05], "species'_gain_of_bader_electrons_with_the_hole": 0.66, "correction_for_the_hole's_images_already_included_eV": 0.0}}, {"line": "C 1s", "atom": "C2", "which_is": "C in CH3F, bonded to 3 H and F", "atoms_like_it_with_itself": 1, "bond_lengths_ang": {"H": [1.09, 1.09, 1.09], "F": [1.41]}, "height_over_the_clean_face's_outermost_heavy_atom_ang": 3.0, "doubt": "With a hole in every cell the work function is under 2 eV, so the species probably draws too many electrons. In one such test, putting the holes twice as far apart cut those by 30%, and the line by 0.11 eV.", "binding_energy_eV": {"r²SCAN": 288.22, "RPBE": 287.95, "PBEsol": 287.87}, "shifts": [{"from": "free CH3F's C bonded to 3 H and F", "eV": {"r²SCAN": -2.67, "RPBE": -2.92, "PBEsol": -2.76}, "initial-state_part_in_r²SCAN_eV": 0.65, "final-state_part_in_r²SCAN_eV": -3.32}], "in_r²SCAN": {"bader_charge_without_and_with_the_hole_e": [0.43, -0.72], "species'_gain_of_bader_electrons_with_the_hole": 0.77, "correction_for_the_hole's_images_already_included_eV": -0.01}}, {"line": "Ti 2p3/2", "atom": "Ti3", "which_is": "surface Ti bonded to 5 N, and to F of the species", "atoms_like_it_with_itself": 1, "bond_lengths_ang": {"N": [2.03, 2.12, 2.12, 2.12, 2.12], "species F": [2.33]}, "height_over_the_clean_face's_outermost_heavy_atom_ang": -0.1, "binding_energy_eV": {"r²SCAN": 454.86, "RPBE": 454.86, "PBEsol": 454.87}, "shifts": [{"from": "the substrate's own line", "eV": {"r²SCAN": 0.14, "RPBE": 0.1, "PBEsol": 0.11}, "initial-state_part_in_r²SCAN_eV": 0.23, "final-state_part_in_r²SCAN_eV": -0.09}], "in_r²SCAN": {"bader_charge_without_and_with_the_hole_e": [1.85, 1.48], "correction_for_the_hole's_images_already_included_eV": 0.0}}], "agreement_of_the_functionals": {"shifts_whose_sign_they_agree_on": 3, "shifts_whose_sign_they_disagree_on": 0, "their_mean_span": "0.21 eV, or 13% of the shifts' mean size"}, "clean_face's_top_atoms'_binding_energies_in_r²SCAN_eV": ["Ti bonded to 5 N, 0.2 Å deep: 454.80", "Ti bonded to 6 N, 2.2 Å deep: 454.55"], "structure": {"about": "In Å, with z along the outward normal. The atoms with lines are numbered, and the rest of the species and the slab's nearest atoms follow.", "cell_ang": [[10.77, 0.0, 0.0], [0.0, 10.77, 0.0], [0.0, 0.0, 21.0]], "atoms": ["F1 0.00 0.00 0.00", "C2 -0.66 -0.99 0.76", "Ti3 0.00 -0.01 -2.33", "H -0.50 -0.75 1.81", "H -0.23 -1.95 0.49", "H -1.72 -0.95 0.50", "N -0.01 -0.01 -4.36", "N 0.41 -2.09 -2.22", "N 2.07 0.41 -2.23", "N -0.42 2.07 -2.23", "N -2.08 -0.42 -2.22", "Ti -2.07 -0.42 -4.37", "Ti 0.41 -2.07 -4.37", "Ti 2.06 0.40 -4.38", "Ti -0.42 2.05 -4.38", "Ti -2.49 1.65 -2.37", "Ti 2.48 -1.66 -2.37", "Ti 1.65 2.48 -2.37", "Ti -1.67 -2.50 -2.38"]}, "run_times": ["the ground state of a slab in VASP, in PBEsol and then RPBE and then r²SCAN (109 atoms): 2,073 s on 16 vCPUs (Intel Xeon).", "a core hole of a slab in VASP, in PBEsol and then RPBE and then r²SCAN, 3 runs (109 atoms): 3,486 to 3,969 s each on 16 vCPUs (AMD EPYC, Intel Xeon)."]}